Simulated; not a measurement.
{"formula": "LaPd3Sn2", "space_group": "C2/m", "property": "Mössbauer parameters", "of": {"nucleus": "119Sn"}, "method": {"name": "r²SCAN", "program": "dft", "known_error": "In our tests its isomer shifts missed 27 measured ones by 0.12 mm/s on average, and its splittings were typically a quarter off, and too large for tin(II)."}, "notes": ["The parameters are for atoms at rest. Velocities are for the γ ray of 23.87 keV. The splitting has the sign of eQVzz, for the excited level's tabulated quadrupole moment Q of −132 mb (Stone, IAEA, INDC(NDS)-0833, 2021). A site's number counts its element's sites in the structure's order.", "The isomer shift is against CaSnO₃ or SnO₂, from the density at the nucleus by a straight line that is fitted to the measured shifts of 27 sites. How well it ranks similar crystals hasn't been tested.", "Spin–orbit coupling is left out, which can move the gradients at and beside Sn. In our tests it moved some heavy elements' by next to nothing, and Bi's in Bi₂Se₃ by over half."], "caution": "The crystal's structure or ground state is in some doubt; see the notes after the results.", "structure": {"cell": {"a": 17.582, "b": 4.351, "c": 10.519, "beta": 108.14}, "sites": [["La", "2a", 0, 0, 0], ["La", "4i", 0.1565, 0, 0.6977], ["Pd", "2d", 0, 0.5, 0.5], ["Pd", "4i", 0.0446, 0, 0.3392], ["Pd", "4i", 0.2146, 0, 0.3881], ["Pd", "4i", 0.3221, 0, 0.0347], ["Pd", "4i", 0.3808, 0, 0.8105], ["Sn", "4i", 0.1985, 0, 0.1273], ["Sn", "4i", 0.3606, 0, 0.5505], ["Sn", "4i", 0.4652, 0, 0.2235]], "relaxed_in": "r²SCAN", "starting_structure": "a calculated one from the Alexandria database"}, "values": {"sites": {"Sn1": {"isomer_shift_mm_per_s": 1.77, "quadrupole_splitting_mm_per_s": 0.28, "Vzz_1e21_V_per_m2": -3.33, "asymmetry": 0.34, "Vzz_axis": "at 27° to its shortest bond (to Pd)"}, "Sn2": {"isomer_shift_mm_per_s": 1.69, "quadrupole_splitting_mm_per_s": -0.21, "Vzz_1e21_V_per_m2": 2.56, "asymmetry": 0.29, "Vzz_axis": "at 38° to its shortest bond (to Pd)"}, "Sn3": {"isomer_shift_mm_per_s": 1.78, "quadrupole_splitting_mm_per_s": -0.45, "Vzz_1e21_V_per_m2": 5.13, "asymmetry": 0.56, "Vzz_axis": "towards a neighbouring Pd"}}, "mean_isomer_shift_mm_per_s": 1.75}, "ground_state": {"method": "r²SCAN", "program": "dft", "energy_above_hull_meV_per_atom": 35, "magnetic_order": "none"}, "notes_on_the_results": {"notes": ["By Löwdin's projections, Sn1's valence shell holds 1.40 s and 2.84 p electrons, of which the p orbital along the axis of Vzz holds 0.96 electrons, and the two across it 0.94 each on average; Sn2's valence shell holds 1.36 s and 2.83 p electrons, of which the p orbital along the axis of Vzz holds 0.89 electrons, and the two across it 0.97 each on average; Sn3's valence shell holds 1.37 s and 2.91 p electrons, of which the p orbital along the axis of Vzz holds 0.91 electrons, and the two across it 1.00 each on average. These counts move charge from anions to cations, so they compare only between sites with like neighbours, and to about 0.03 electron. In our tests an imbalance of under 0.2 electron followed the gradient poorly. In a few test crystals an s electron was worth about +3.6 mm/s of shift, and a p electron −0.4.", "The remaining notes are on the crystal's structure and ground state.", "The crystal lies 35 meV per atom above another structure of this formula, one built by analogy with a form of CePd₃In₂, in space group Pnma."]}, "run_times": {"this_property": ["r²SCAN single point with electric field gradients, 2 runs (18 atoms): 38 s (288 k-points) and 55 s (480 k-points) on 16 vCPUs (AMD EPYC).", "r²SCAN single point (18 atoms, 288 k-points): 53 s on 16 vCPUs (AMD EPYC).", "Together these used 39 vCPU-minutes."]}}